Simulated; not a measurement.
{"formula": "Cr2AlC", "space_group": "P6_3/mmc", "property": "surface energy and work function", "of": {"face": "(1 0 -1 1)", "terminations": ["Cr, with C at 1.03 Å beneath it as cut", "Al, with Cr at 0.40 Å and C at 1.02 Å beneath it as cut"]}, "method": {"name": "r²SCAN on a slab", "program": "dft", "known_error": "In our r²SCAN tests on four faces of Fe and Ni, work functions were 0.25 to 1.0 eV too low, and Fe's mean surface energy matched measurement; other magnets' are untested."}, "notes": ["The slab was started in the crystal's magnetic order, and no other was tried at the face.", "The surface stress is rough: in our test on one face of a metal, it went from 0.8 to 1.9 N/m with the mesh and the thickness.", "The moments are sizes, for each element's outermost atoms, however deep those lie. Each is within a sphere whose radius is about 0.4 of its atom's shortest bond, so a change in that bond at the face changes the value by that alone.", "The cut isn't flat, but goes round some atoms.", "The cut breaks 32.3 Cr–Cr (2.70 to 2.86 Å), 13.4 Cr–Al (2.66 to 2.68 Å), 10.8 Al–Al (2.84 to 2.86 Å) and 10.8 Cr–C (1.96 Å) bonds per nm², for the two new faces together.", "The slab's two sides differ, so its energy and stress are their means, and any pair of numbers is in the order of the terminations.", "The slab is bare and stoichiometric. A learned potential (PET-OMat) chose its cut and starting positions, from which r²SCAN relaxed it, with its middle held. A reconstruction may have been missed, and no other thickness was tried.", "The remaining notes are on the crystal's structure and ground state.", "r²SCAN can give a metal moments that are too large, or that the real one lacks, and can choose the wrong order."], "caution": "The crystal's structure or ground state is in some doubt; see the notes after the results.", "structure": {"cell": {"a": 2.852, "c": 12.795}, "sites": [["Cr", "4f", "1/3", "2/3", 0.5857], ["Al", "2c", "1/3", "2/3", 0.25], ["C", "2a", 0, 0, 0]], "relaxed_in": "r²SCAN", "starting_structure": "a calculated one from the Materials Project", "slab": {"atoms": 80, "thickness_A": 12.1, "surface_cell": {"a": 5.71, "b": 13.11, "gamma": 83.8}}}, "values": {"mean_surface_energy_J_per_m2": 2.11, "work_function_eV": [4.09, 4.53], "mean_tensile_surface_stress_averaged_over_directions_N_per_m": 1.3, "outer_atoms_move_out_from_slab_middle_A": [{"Cr": -0.15}, {"Al": -0.06}], "moment_within_spheres_of_topmost_atoms_μB": [{"Cr": 2.6}, {"Cr": 2.28}], "their_moment_within_spheres_in_the_crystal_μB": [{"Cr": 1.32}, {"Cr": 1.32}]}, "ground_state": {"method": "r²SCAN", "program": "dft", "energy_above_hull_meV_per_atom": 0, "magnetic_order": "antiferromagnetic"}, "notes_on_the_results": {"notes": ["The remaining notes are on the crystal's structure and ground state.", "In its magnetic order, a distortion strains the crystal by up to 0.2% and shifts atoms by up to 0.04 Å, which is averaged out in the structure that is given."]}, "run_times": {"this_property": ["The learned potential PET-OMat, first guess at the structure, which DFT may not use (16 atoms): 13 s on 4 vCPUs (Intel Xeon).", "The learned potential PET-OMat, screening and relaxations of candidate slabs, 4 runs: from 42 s (at most 96 atoms, 1 face) to 4.6 min (at most 160 atoms, 4 faces) on 16 vCPUs, summing to 8.7 min.", "r²SCAN relaxation in a fixed cell, 3 runs (spin-polarised, cell with vacuum): from 1.7 min (16 atoms, 104 k-points, 6 steps) to 66 min (80 atoms, 21 k-points, 6 steps) on 16 vCPUs (AMD EPYC), summing to 99 min.", "r²SCAN single point, 5 runs (spin-polarised): from 48 s (16 atoms, 1,254 k-points) to 12 min (48 atoms, 95 k-points, cell with vacuum) on 16 vCPUs (AMD EPYC), summing to 19 min.", "r²SCAN single point (80 atoms, 50 k-points, spin-polarised, cell with vacuum): 26 min on 32 vCPUs (AMD EPYC).", "Together these used 48 vCPU-hours.", "These runs were for 3 cuts of its faces together."]}}